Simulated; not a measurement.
{"formula": "TlHCl2", "space_group": "I4/mcm", "property": "relaxed structure and formation energy", "method": {"name": "r²SCAN+rVV10", "program": "our DFT code"}, "notes": ["A learned potential took the relaxation's first steps, and DFT finished it. No distortion of lower symmetry was looked for, except any that an order of spins or orbitals brings, so the crystal may be unstable against one.", "The values with spin–orbit coupling rest on a further run, with no atom moved. All the others leave it out. In our tests on six compounds, our DFT code and VASP differed by 0.01 eV per atom on average in the coupling's effect on the formation energy.", "The hull is built from a list of measured and predicted phases of these elements, in the same method. Most of those were relaxed by a learned potential and then loosely by DFT, which in a few left the potential's cell as it was.", "Without spin–orbit coupling, which lowers free atoms of Tl, Pb, Bi and Po, the cohesive energy is too high.", "The formation energy leaves out zero-point energy, which matters with so much hydrogen.", "The formation energy is relative to hcp Tl, H₂ molecules and Cl₂ molecules.", "Without spin–orbit coupling, the gap in r²SCAN+rVV10 of a halide of Tl or Pb is typically about 10% too narrow.", "With spin–orbit coupling a gap in r²SCAN+rVV10 is usually too narrow, so it needn't be nearer the real one than the gap without."], "structure": {"cell": {"a": 7.031, "c": 7.66}, "sites": [["Tl", "4a", 0, 0, 0.25], ["H", "4d", 0, 0.5, 0], ["Cl", "8h", 0.1563, 0.6563, 0]], "relaxed_in": "r²SCAN+rVV10", "before_relaxation": {"source": "a calculated one, made by putting other elements into a structure from the Materials Project or the Crystallography Open Database and relaxing it with the learned potential PET-OMat", "space_group": "I4/mcm", "cell": {"a": 7.149, "c": 8.172}, "sites": [["Tl", "4a", 0, 0, 0.25], ["H", "4d", 0, 0.5, 0], ["Cl", "8h", 0.1544, 0.6544, 0]]}}, "values": {"formation_energy_eV_per_atom": -0.93, "energy_above_hull_meV_per_atom": 0, "cohesive_energy_eV_per_atom": 2.76, "band_gap_eV": 3.03, "gap_is_direct": true, "least_direct_gap_eV": 3.03, "density_g_per_cm3": 4.85, "volume_Å3_per_atom": 23.67, "magnetic_order": "none", "formation_energy_with_spin_orbit_eV_per_atom": -0.884, "band_gap_with_spin_orbit_eV": 2.76, "least_direct_gap_with_spin_orbit_eV": 2.76, "dimensions_of_bonding": 3, "is_polar": false, "nearest_neighbours_Å": {"H–Cl": 1.55, "Tl–Cl": 3.27}, "neighbours": {"Tl": "8 Cl at 3.27 Å [TlCl₈ square antiprism]", "H": "2 Cl at 1.55 Å (180° apart)", "Cl": "1 H at 1.55 Å and 4 Tl at 3.27 Å"}, "shortest_distances_of_other_pairs_Å": {"Tl–Tl": 3.83}, "lowest_mixture_of_other_formulas": [{"formula": "TlH2Cl3", "space_group": "P-1", "share_of_atoms": 0.75, "formation_energy_eV_per_atom": -0.828, "structure_is_by_analogy": true}, {"formula": "TlCl", "space_group": "Pm-3m", "share_of_atoms": 0.25, "formation_energy_eV_per_atom": -1.214, "structure_is_from": "the Materials Project"}], "energy_above_that_mixture_meV_per_atom": -5}, "notes_on_the_results": {"notes": ["Through its 8 Cl, Tl shares faces with 2 Tl, edges with 4 Tl, and corners with 8 Tl.", "Learned potentials relaxed some other structures of this formula and put them higher, and DFT didn't calculate them. The nearest is in space group P2_1/m, and is estimated to lie about 60 meV per atom higher.", "The relaxed crystal is itself among the listed phases, one built by analogy with a form of TlHBr₂.", "No moments survive from a start with parallel spins.", "The band gap is direct, at the zone-boundary point k = (0, 0, 1). Here k is in the reciprocal axes of the conventional cell."], "on_the_method": {"known_error": "On compounds with a large volume per atom in our tests, it missed measured formation enthalpies by 0.06 eV per atom and volumes by 1.7% on average. Its competing phases and elements may have used any of our builds. Put on one zero, their energies agreed within 0.13 meV per atom in nine of ten, but about one magnetic run in fifty ended in another state."}}, "run_times": {"relaxation_and_ground_state": ["Our DFT code, r²SCAN+rVV10 single point, 2 runs (8 atoms): 6 s (75 k-points, spin-polarised) and 6 s (32 k-points) on 4 vCPUs (AMD EPYC).", "Our DFT code, r²SCAN+rVV10 relaxation (8 atoms, 75 k-points, 6 steps): 8 s on 4 vCPUs (AMD EPYC).", "Our DFT code, r²SCAN+rVV10 relaxation (8 atoms, 192 k-points, 2 steps): 4 s on 16 vCPUs (AMD EPYC).", "Our DFT code, r²SCAN+rVV10 single point with band energies, 2 runs (8 atoms, 75 k-points): 6 s (bands at 17 k-points) and 8 s (bands at 59 k-points) on 4 vCPUs (AMD EPYC).", "Our DFT code, r²SCAN+rVV10+SOC single point with band energies (8 atoms, 32 k-points, bands at 8 k-points): 5 s on 4 vCPUs (AMD EPYC).", "Our DFT code, r²SCAN+rVV10+SOC single point with band energies (8 atoms, 32 k-points, with a search for the band edges over many further k-points): 6 s on 16 vCPUs (AMD EPYC).", "Together these used 5.3 vCPU-minutes."]}}